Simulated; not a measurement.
{"material": "A free film of polar orthorhombic (Pca2₁) ZrO2 with (001) faces, 2 layers of cations thick, at its crystal's own lattice, with 2 × (O replaced by 2 F) on each face of the cell", "series": ["A free film of polar orthorhombic (Pca2₁) ZrO2 with (001) faces, 2 layers of cations thick, at its crystal's own lattice, with both faces ended alike. What changes is the ending.", "A free film of polar orthorhombic (Pca2₁) ZrO2 with (001) faces, at its crystal's own lattice, with 2 × (O replaced by 2 F) on each face of the cell. What changes is the thickness.", "A free film of a compound in the phase polar orthorhombic (Pca2₁) with (001) faces, 2 layers of cations thick, at its crystal's own lattice, with 2 × (O replaced by 2 F) on each face of the cell. What changes is the compound.", "A free film of ZrO2 with faces that come from the fluorite cube's {100}, 2 layers of cations thick, at its crystal's own lattice, with 2 × (O replaced by 2 F) on each face of the cell. What changes is the phase and its face."], "method": "Plane-wave PAW DFT in VASP 6.6.1, with static nuclei and a 600 eV cutoff, on a neutral periodic film of Zr4F8O4 with 14 Å of vacuum and a dipole correction. It was cut from the crystal's r²SCAN+rVV10 structure (indexed on a cell of 5.273, 5.062 and 5.085 Å at 90.0°, 90.0° and 90.0°), with a face of 5.062 × 5.273 Å at 90.0°. Energies are on a 2×2 k-mesh that is shifted off Γ. Levels are on a 2×2 one with Γ, which can miss a band's edge, and so are HSE06's energies, as differences from r²SCAN+rVV10's. One-shot HSE06 is HSE06's energy and levels on r²SCAN+rVV10's orbitals, without self-consistency. There is no vibrational energy, substrate or electrode. The learned potential PET-MAD, with an electrostatic term of ours, relaxed 1038 arrangements of a face on 1 cut of the crystal, with the inside held, and then 33 whole films. With its steps, r²SCAN+rVV10 relaxed 2 structures, and this is the lowest. The others ended +0.00 eV from it. One that only DFT keeps may have little or no barrier against leaving its phase. No larger cell was searched, and no other phase unless the film fell into it. Every atom was free, with no symmetry. The other functionals' values are single points on that structure and on its crystal's. By our own marks, a film keeps its phase if at most a twentieth of its middle layers' bonds break, as few are new, and as vectors they lie within 0.35 Å of the crystal's on average. A bond that moves by over 1.2 Å counts as broken.", "known_errors": ["We have no measured energy for this sort of ending.", "The crystals' ionisation energies in HSE06, one-shot or self-consistent, against 9 from photoemission on oxides and GaN: 7% off on average (our mark is 10%), and 3 are too large in size; the changes between them are 71% off (mark 50%), and 24 of 27 go the right way. This missed our marks.", "A search with twice the effort, from another seed, found a lower form, by over 0.02 J/m², in 3 of 34 films with an ending or moved ions that keep their phase. The largest gain was 0.09 J/m², or 8% of their mean surface energy.", "The records give the forms so found, but a film with no such start may have missed as much.", "In PBEsol, Quantum ESPRESSO's energies for each area differ from VASP's by 1.1% on average, in 82 of our bare films.", "On average over the 319 of our bare ZrO2 films that had both, one-shot HSE06 differs from self-consistent HSE06 by 0.2% in the energy for each area, +0.05 eV (+0.6%) in the ionisation energy and +0.12 eV (+2.4%) in the gap."], "doubts": ["Some of these results are doubtful; see the notes after them."], "thickness_at_the_crystal's_density_nm": 0.51, "r²SCAN+rVV10_phase": "Of the 14 bonds that its middle has as cut, it has broken 2, and it has made 0 new. As vectors they lie 0.71 Å from the crystal's. The coordination there is 6.9. So it has left its phase, as it was cut.", "energies": {"about": "The film's energy over that of its crystal and the gases, for the area of its two faces, so it's their mean. The cell takes up 8 HF and gives off 4 H2O, as free molecules at 0 K.", "excess_energy_J_per_m2": {"r²SCAN+rVV10": -1.441, "r²SCAN": -1.571, "PBEsol": -1.336, "LDA": -1.496, "one-shot HSE06": -1.454, "HSE06": -1.458}, "the_compound's_usual_phase": "monoclinic (P2₁/c)", "the_film's_energy_over_that_phase's_crystal_and_the_gases_meV_per_cation": {"r²SCAN+rVV10": -1165.9, "r²SCAN": -1258.7, "PBEsol": -1060.9, "LDA": -1206.2, "one-shot HSE06": -1148.8, "HSE06": -1152.3}, "its_own_crystal's_part_of_that_meV_per_cation": {"r²SCAN+rVV10": 34.8, "r²SCAN": 50.0, "PBEsol": 52.3, "LDA": 40.1, "one-shot HSE06": 62.4, "HSE06": 62.7}, "coverage": "7.49 × (O replaced by 2 F) per nm²", "energy_of_the_change_from_the_bare_film_eV": {"for": "each (O replaced by 2 F)", "r²SCAN+rVV10": -2.5, "r²SCAN": -2.407, "PBEsol": -2.167, "LDA": -2.537, "one-shot HSE06": -2.182, "HSE06": -2.187, "methods_agree_on_the_sign": "yes"}}, "r²SCAN+rVV10_stress": {"about": "The film's stress beyond its crystal's, as the mean of its two faces. It's positive where a face would shrink, and x is along the cell's first axis.", "excess_stress_N_per_m": {"xx": -0.22, "yy": -1.35, "xy": 0.0}}, "r²SCAN+rVV10_polarisation": {"the_crystal's_bound_charge_by_formal_charges": "0.91 e on each face of the cell (55 μC/cm²), positive on the bottom"}, "levels_eV": {"the_top's_vacuum_over_the_bottom's": {"r²SCAN+rVV10": 0.0, "r²SCAN": 0.0, "PBEsol": 0.0, "LDA": 0.0, "HSE06": 0.0}, "about_the_edges": "Against the vacuum beside each face. The film's own edges are its last filled and first empty levels, wherever in the film they lie.", "the_film's_own_edges": {"r²SCAN+rVV10": {"top": {"ionisation_energy": 7.99, "electron_affinity": 3.24}, "bottom": {"ionisation_energy": 7.99, "electron_affinity": 3.24}, "gap": 4.76}, "one-shot HSE06": {"top": {"ionisation_energy": 8.75, "electron_affinity": 2.72}, "bottom": {"ionisation_energy": 8.74, "electron_affinity": 2.72}, "gap": 6.02}, "HSE06": {"top": {"ionisation_energy": 8.77, "electron_affinity": 2.85}, "bottom": {"ionisation_energy": 8.77, "electron_affinity": 2.85}, "gap": 5.92}}}, "r²SCAN+rVV10_structure": {"about": "Coordinations are Hoppe's effective ones, with their weighted bond lengths. An anion's charge is Bader's, with its hydrogens'. A face's anions are those down to 1.2 Å under its outer layer of cations.", "space_group_within_0.05_A": "P2_1/c", "its_cut_leaves_two_like_faces": false, "the_crystal": {"coordination": 6.8, "bond_A": 2.148, "bader_charge_e": 2.68, "anions": ["4 O on 3 cations at 2.12 Å, -1.33 e", "4 O on 4 cations at 2.19 Å, -1.35 e"]}, "layers_of_cations_from_the_top": {"coordination": [6.9, 6.9], "bond_A": [2.099, 2.099], "bader_charge_e": [2.79, 2.79]}, "spacings_between_them_A": [2.821], "their_changes_from_the_crystal's_percent": [11.0], "each_face's_anions_and_any_foreign_ones_inside": {"top": ["4 F on 2 cations at 2.12 Å, -0.75 e", "2 O on 3 cations at 2.08 Å, -1.29 e"], "bottom": ["4 F on 2 cations at 2.12 Å, -0.75 e", "2 O on 3 cations at 2.08 Å, -1.29 e"]}, "cell_A": [[5.062, 0.0, 0.0], [0.0, 5.273, 0.0], [0.0, 0.0, 19.3]], "fractional_positions": {"F": "0.9491 0.8060 0.6366; 0.0491 0.3061 0.6366; 0.4607 0.9018 0.6102; 0.5375 0.4019 0.6102; 0.9606 0.1394 0.3898; 0.0377 0.6395 0.3898; 0.4491 0.2356 0.3634; 0.5493 0.7356 0.3634", "Zr": "0.2102 0.6032 0.5731; 0.7881 0.1032 0.5731; 0.2881 0.9382 0.4269; 0.7103 0.4382 0.4269", "O": "0.0486 0.9059 0.5139; 0.9498 0.4059 0.5139; 0.5485 0.1357 0.4861; 0.4497 0.6356 0.4861"}}, "notes_on_the_results": {"doubts": ["This film has left the phase that it was cut from, so its values are those of what it became, and its energy for each area isn't that phase's surface energy. ", "The bare film leaves this phase, so the energy of the change from it includes that, and is only rough. "]}, "run_times": ["a crystal's r²SCAN+rVV10 relaxation in VASP, with steps from PET-MAD, 10 runs (12 to 24 atoms): 274 to 1,537 s each on 16 vCPUs (AMD EPYC, Intel Xeon).", "a search of the faces with the learned potential PET-MAD, 5 runs (12 to 16 atoms): 95 to 323 s each on 16 vCPUs (AMD EPYC, Intel Xeon).", "a film's r²SCAN+rVV10 relaxation in VASP, with steps from PET-MAD, 6 runs (12 to 16 atoms): 154 to 1,291 s each on 8 vCPUs (AMD EPYC, Intel Xeon).", "relaxations with the learned potential PET-MAD, 2 runs (12 to 16 atoms): 31 to 37 s each on 8 vCPUs (AMD EPYC).", "a film's single points in VASP, in r²SCAN+rVV10, r²SCAN, PBEsol and the LDA, with Bader's charges by critic2, 2 runs (12 to 16 atoms): 173 to 223 s each on 8 vCPUs (Intel Xeon).", "a film's one-shot HSE06 single point in VASP, after one in r²SCAN+rVV10, 2 runs (12 to 16 atoms): 95 to 114 s each on 16 vCPUs (AMD EPYC, Intel Xeon).", "a film's HSE06 single point in VASP, after one in r²SCAN+rVV10, 2 runs (12 to 16 atoms): 409 to 417 s each on 16 vCPUs (AMD EPYC).", "a crystal's single points in VASP, in r²SCAN+rVV10, r²SCAN, PBEsol and the LDA, with Bader's charges by critic2 (12 atoms): 222 s on 8 vCPUs (AMD EPYC).", "a crystal's one-shot HSE06 single point in VASP, after one in r²SCAN+rVV10, 3 runs (12 atoms): 152 to 197 s each on 8 vCPUs (AMD EPYC).", "a crystal's HSE06 single point in VASP, after one in r²SCAN+rVV10 (12 atoms): 718 s on 16 vCPUs (AMD EPYC).", "a crystal's single points in VASP, in r²SCAN+rVV10, r²SCAN, PBEsol and the LDA, with Bader's charges by critic2, 2 runs (12 atoms): 179 to 240 s each on 16 vCPUs (AMD EPYC).", "a crystal's HSE06 single point in VASP, after one in r²SCAN+rVV10, 2 runs (12 atoms): 1,148 to 1,197 s each on 32 vCPUs (AMD EPYC).", "a crystal's r²SCAN+rVV10 relaxation in VASP, with steps from PET-MAD, 2 runs (12 atoms): 330 to 446 s each on 8 vCPUs (Intel Xeon).", "a molecule's r²SCAN+rVV10 relaxation in VASP, and its single points in the other functionals, 2 runs (2 to 3 atoms): 457 to 496 s each on 16 vCPUs (AMD EPYC)."]}